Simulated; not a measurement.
{"formula": "Ti3NbSn2", "space_group": "P-3m1", "property": "magnetic moments under pressure", "method": {"name": "r²SCAN, from cells of slightly less and more volume with the shape and atoms relaxed, at 0 K", "program": "dft", "known_error": "In our tests of r²SCAN on three strongly magnetic metals, the net moment's fall with pressure was within 12% of the measured one in two of them, but three times too small in YFe₂, and in 29 crystals whose d ln m/d ln V was 1 or more, another meta-GGA found no magnetic order in half, and typically differed by a factor of two in the rest."}, "notes": ["The values leave out spin–orbit coupling."], "caution": "The crystal's structure or ground state is in some doubt; see the notes after the results.", "values": {"log_moment_slope_with_log_volume": 8.39, "hydrostatic_bulk_modulus_GPa": 127}, "structure": {"cell": {"a": 4.698, "c": 5.711}, "sites": [["Ti", "1a", 0, 0, 0], ["Ti", "2d", "1/3", "2/3", 0.2986], ["Nb", "1b", 0, 0, 0.5], ["Sn", "2d", "1/3", "2/3", 0.7822]], "relaxed_in": "r²SCAN", "starting_structure": "a guess, made by putting other elements into another crystal's structure, and relaxing or resizing it with learned potentials"}, "ground_state": {"method": "r²SCAN", "program": "dft", "energy_above_hull_meV_per_atom": 0, "magnetic_order": "antiferromagnetic"}, "notes_on_the_results": {"notes": ["With 2% less and more volume (steps of 0.02 in ln V), and the shape and atoms relaxed, in the same magnetic order, the pressure changes by +2.65 and −2.42 GPa, which is a bulk modulus of 127 GPa. Each 1% of volume changes a by 0.32% and c by 0.35%.", "The integral of the spin density's size, which is 0.28 μB per atom, changes by −16.71% when squeezed and by +16.86% when stretched, so d ln m/d ln V is 8.39.", "The remaining notes are on the crystal's structure and ground state.", "Only some starts reach its moments, and DFT often gives such a metal moments that the real one lacks, so this one's may not be real."]}, "run_times": {"this_property": ["r²SCAN relaxation in a fixed cell, 5 runs (12 atoms, 540 k-points, spin-polarised): from 20 s (1 step) to 87 s (3 steps) on 16 vCPUs, summing to 3.9 min."]}}